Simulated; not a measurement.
{"formula": "CsBaPaS4", "space_group": "I4mm", "property": "spin–orbit splittings at the band edges", "method": {"name": "r²SCAN with spin–orbit coupling", "program": "dft", "known_error": "In our tests on 11 semiconductors with no atom heavier than tellurium, r²SCAN's split-off energies were typically 5% under the measured ones (in Carrier and Wei, arXiv:cond-mat/0403409), while its gaps are usually too narrow, and its spin splittings have had only one test against measurement (Sakano et al., arXiv:1205.3005)."}, "notes": ["The bands, and so the gap, were made self-consistent with spin–orbit coupling, with no atom moved.", "Coordinates of k are in the reciprocal axes of the conventional cell.", "The remaining notes are on the crystal's structure and ground state.", "Few compounds of Pa have been made, so a missing competing phase is likelier than usual.", "The gap in r²SCAN+rVV10 is typically 20 to 30% too narrow, by our tests.", "With spin–orbit coupling a gap in r²SCAN+rVV10 is usually too narrow, so it needn't be nearer the real one than the gap without."], "structure": {"cell": {"a": 5.251, "c": 16.249}, "sites": [["Cs", "2a", 0, 0, 0], ["Ba", "2a", 0, 0, 0.2854], ["Pa", "2a", 0, 0, 0.6406], ["S", "2a", 0, 0, 0.4828], ["S", "2a", 0, 0, 0.7995], ["S", "4b", 0, 0.5, 0.1535]], "relaxed_in": "r²SCAN+rVV10", "starting_structure": "a calculated one from the Alexandria database"}, "values": {"r²SCAN_gap_without_the_coupling_eV": 1.77, "r²SCAN_gap_with_the_coupling_eV": 1.53, "valence_top_at": "zone-boundary point k = (0.5, 0.5, 0)", "conduction_bottom_at": "zone-boundary point k = (0.5, 0.5, 0)", "valence_spin_splitting_meV": 0, "valence_spin_splitting_coefficient_α_eV_Å": 0.07, "conduction_spin_splitting_meV": 0, "conduction_spin_splitting_coefficient_α_eV_Å": "under 0.05"}, "ground_state": {"method": "r²SCAN+rVV10", "program": "dft", "energy_above_hull_meV_per_atom": 32, "magnetic_order": "none"}, "notes_on_the_results": {"notes": ["Without the coupling, neither edge is a threefold level that lies clear of the other bands, so no split-off energy is given.", "Spins at the valence edge: the band's two branches lie within 1 meV of each other. Near the zone-boundary point k = (0.5, 0.5, 0) they part by 2αk, with a linear coefficient α of 0.07 eV Å along [1 1 0], under 0.05 along [1 −1 0], and next to nothing at right angles to both. The spins mix Rashba's pattern with Dresselhaus's. Their component along any one axis makes up at most 88% of their squared length, with each direction of k weighted by its splitting squared. The points that are equivalent to it, or nearly, have other axes, and over them all the share is 50%. Rashba's pattern makes up 82% of the spins' squared length, with the same weights.", "Spins at the conduction edge: the band's two branches lie within 1 meV of each other. Near the zone-boundary point k = (0.5, 0.5, 0) they have no splitting that is linear in k, or one with a coefficient under 0.05 eV Å. The fit gives about 0.044, which is too small to be resolved here."]}, "run_times": {"this_property": ["r²SCAN single point, 2 runs (7 atoms): 8 s (36 k-points) and 12 s (200 k-points) on 4 vCPUs (Intel Xeon).", "r²SCAN single point with band energies, 2 runs (7 atoms, 36 k-points): 10 s (bands at 16 k-points) and 16 s (bands at 50 k-points) on 4 vCPUs (Intel Xeon).", "r²SCAN+SOC single point with band energies (7 atoms, 36 k-points, with a search for the band edges over many further k-points): 15 s on 16 vCPUs (Intel Xeon).", "Together these used 7.1 vCPU-minutes."]}}